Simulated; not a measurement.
{"defect": "Y in place of Hf", "place": "2.9 Å from the electrode's outer plane at interface 1", "stack": "orthorhombic Hf₀.₅Zr₀.₅O₂ between TiN(111) electrodes with 5.6 more O per nm²", "series": ["Y in place of the oxide's cation, in a stack of orthorhombic Hf₀.₅Zr₀.₅O₂ between TiN(111) electrodes with 5.6 more O per nm², by its depth", "Impurities in place of the oxide's cation at interface 1, in a stack of orthorhombic Hf₀.₅Zr₀.₅O₂ between TiN(111) electrodes with 5.6 more O per nm², by the element", "Y in place of the oxide's cation at the interface, for orthorhombic Hf₀.₅Zr₀.₅O₂ between electrodes, by the electrode"], "model": "The clean cell has 374 atoms and an area of 160 Å², with sides of 15.2 and 10.5 Å. It repeats the electrode and the oxide with no vacuum, so it's a shorted capacitor with two interfaces, whose outer planes of metal are 18.1 Å apart. The electrode is 7 atomic planes of rock-salt TiN(111), ending in Ti. It's strained by +1.6% and +1.3% in the plane, to fit the oxide, which has r²SCAN's lattice. The oxide has 9 O atoms beyond its formula for each interface. Its interior is polarised across the layers, from interface 2 towards interface 1, and its planes of Hf and Zr alternate. From interface 1 to 2, its planes of 12 cations have 20, 24, 25, 24, 24, 24 and 21 O atoms before, between and after them. The oxide's first layer at interface 1 is polarised the other way, which makes a head-to-head wall about 5 Å in, with an extra O atom. The learned potential PET-MAD annealed its faces from 2200 K, with springs that kept the electrode whole and the layers from mixing. r²SCAN took the lowest of 3 such stacks, tried 14 local disturbances on it (none of the last round lowered it by over 0.06 eV), and relaxed its atoms and period. It is one model, and a real interface has many structures. The Zr atoms at the head-to-head wall can trap electrons, which then count in the charge state of a defect beside them.", "method": "Plane-wave PAW DFT, with waves that fade out about a cutoff of 510 eV and end at 561, a shifted 2×2×1 k-mesh and 0.2 eV of Gaussian smearing, extrapolated to none. The meta-GGA r²SCAN relaxed all the atoms. The screened hybrid HSE06, the meta-GGA LAK and the GGA PBEsol are single points on its structures. Each functional's last run had a search for lower electronic states, and a free spin unless a note says otherwise. A hybrid gives the oxide the widest gap of these, and is the least suited to the metal. The learned potential PET-MAD relaxed 12 starts at this site. r²SCAN relaxed 2 of the resulting forms. Before r²SCAN's lowest form was chosen, another learned potential relaxed 64 distortions of the best so far, and r²SCAN relaxed 2 of the new forms that it gave. The lattice is the clean stack's. Every formation energy includes r²SCAN's step to a 4×4×1 mesh, which is −0.00 eV. The oxide's band edges are its bulk's in the same functional, lined up by the potential at its inner atoms. The cell is neutral, so any charge on the defect comes from the electrodes, whose Fermi level sets it. Every value is for this cell's 6.3 × 10¹³ defects per cm², with no correction to a lone defect. Inside the oxide that density favours smaller charges, lowers a positive defect's levels and raises a negative one's. No value has vibrations or temperature.", "known_errors": "Against 10 measured barriers for electrons, in stacks with stoichiometric interfaces, HSE06 was 1.34 eV off on average (42% of their size), mostly too low. That failed our check, as it did no better between like cases than predicting no change. Against 8 measured barriers for electrons, in stacks with oxidised interfaces, HSE06 was 0.80 eV off on average (25% of their size), mostly too low. That failed our check, as it did no better between like cases than predicting no change. A defect's shift of the barrier had the measured sign in 9 of 9 cases in HSE06, as a median over sites, though 7 of those medians were under 0.1 eV. No formation energy or size of a shift was checked. Where this model's barriers differ from a real gate's, a defect inside the oxide can take another charge there, and its energy differs by about its charge times that. In r²SCAN, doubling the cell's area (at one k-point) lowered the formation energies of charged defects inside the oxide by 0.07 to 0.21 eV in HfO₂ (four cases, averaging 3.5% of their mean size) and by 0.4 to 0.5 eV in SiO₂ (three, 23%). It moved two in amorphous Al₂O₃ by −0.1 and +0.7 eV, the second of which had rebuilt the small cell's glass, and two at an interface by up to 0.06 eV. A harder search, from other random starts, agreed within 0.02 eV in 22 of 23 sampled cases, and lowered one O vacancy in a glass by 1.4 eV (23%). Both used only PET-MAD. Further starts from another learned potential lowered 5 of 50 cases by over 0.1 eV, by a median of 0.4 eV (19%) and up to 4.8, and the method says whether this case had those. No search annealed, so a lower form can still be missed, above all in a glass.", "notes": ["In LAK, r²SCAN and PBEsol the oxide's inner atoms hold a little charge at the Fermi level, in the tails of the electrode's states or in states of their own.", "The clean oxide has filled states of its own in its gap, 1.1 eV under the Fermi level in r²SCAN.", "With a free spin HSE06 makes a false magnet of this electrode (0.19 μB on its average atom), so its values here have no spin."], "conventions": "A formation energy exchanges atoms with hcp Y and hcp Hf. A solid element has its r²SCAN structure and no spin, and a hybrid's energy for a metal is a doubtful zero. Edges and peaks count from the Fermi level, and the near atoms' places from the defect, with z rising through the oxide from interface 1 to 2. The barrier runs from the Fermi level to the oxide's conduction edge. The bands' shift fades towards a far electrode because the two are shorted. The barrier's shift follows that of the bands back to the nearer interface, and a positive one raises the electrode's effective work function. A peak is one in the density of Kohn–Sham states on the oxide's atoms near the defect, between −5 and +2.8 eV, and isn't a charge transition level. An orbital of both spins that lay wholly on those atoms would count as two states.", "the_site_in_the_clean_stack_in_r²SCAN": [{"atom": "Hf163", "bonds_angstrom": ["O 2.05", "O 2.07", "O 2.10", "O 2.13", "O 2.16", "O 2.34", "O 2.82"], "bader_charge": 2.53}], "formation_energy_eV": {"HSE06": -1.76, "LAK": -1.61, "r²SCAN": -1.68, "PBEsol": -1.61}, "electron_barrier_of_the_clean_interface_eV": {"HSE06": 0.32, "LAK": 0.12, "r²SCAN": 0.15, "PBEsol": 0.09}, "shift_of_that_barrier_eV": {"HSE06": 0.15, "LAK": 0.11, "r²SCAN": 0.11, "PBEsol": 0.08}, "agreement_of_the_functionals": {"formation_energy": "the same sign in all, with a spread of 0.15 eV, or 9% of its mean size", "shift_of_the_barrier": "the same sign in all, with a spread of 0.07 eV, or 62% of its mean size"}, "relaxed_structure": {"r²SCAN": {"bonds_angstrom": {"Y375": {"O365": 2.16, "O165": 2.22, "O167": 2.26, "O186": 2.27, "O185": 2.3, "O150": 2.43, "O362": 2.69}}, "largest_move_of_a_host_atom_angstrom": {"within 5 Å": 0.16, "beyond": 0.07}, "near_atoms_angstrom": {"Y375": [0.0, 0.0, 0.0], "O365": [0.1, -1.23, -1.77], "O165": [1.45, 1.32, 1.04], "O167": [1.5, -1.5, 0.79], "O186": [-1.37, -1.54, 0.94], "O185": [-1.19, 1.36, 1.41], "O150": [-1.37, 1.33, -1.5], "O362": [1.63, 1.45, -1.56], "Ti136": [0.1, 0.56, -2.93], "Zr190": [2.42, -0.1, 2.25], "Zr198": [-2.16, -0.31, 2.5], "Zr197": [0.21, -2.52, 2.17], "Hf162": [-2.59, 2.19, -0.03], "Zr199": [0.23, 2.68, 2.2], "O172": [-3.38, 0.54, 0.96], "O360": [-3.05, -1.4, -1.42], "Hf154": [2.82, 2.4, -0.12]}}}, "other_minima_without_the_electronic_search": {"r²SCAN": [{"eV_higher": 1.13, "bonded_to": "seven O"}, {"eV_higher": 1.24, "bonded_to": "seven O"}]}, "electrons": {"HSE06": {"oxide_edges_nearest_the_defect_in_the_clean_stack_eV": {"valence": -5.2, "conduction": 0.36}, "those_edges_as_the_layer_of_defects_shifts_them_eV": {"valence": -5.11, "conduction": 0.45}, "peaks_that_it_adds_in_that_gap": "none found", "bader_electrons_gained_by_the_electrode": -0.41, "bader_charges": {"Y375": 2.18, "O365": -1.41, "O165": -1.39, "O167": -1.42, "O186": -1.42, "O185": -1.41, "O150": -1.47}, "their_changes_from_the_clean_stack": {"O365": 0.0, "O165": 0.0, "O167": 0.01, "O186": 0.0, "O185": 0.0, "O150": 0.0}, "shift_of_the_oxide's_bands_eV_by_distance_from_that_interface": {"4 Å": 0.09, "7 Å": 0.11, "9 Å": 0.09, "12 Å": 0.06, "15 Å": 0.04}}, "LAK": {"oxide_edges_nearest_the_defect_in_the_clean_stack_eV": {"valence": -4.42, "conduction": 0.16}, "those_edges_as_the_layer_of_defects_shifts_them_eV": {"valence": -4.35, "conduction": 0.23}, "peaks_that_it_adds_in_that_gap": "none found", "bader_electrons_gained_by_the_electrode": -0.39, "bader_charges": {"Y375": 2.18, "O365": -1.41, "O165": -1.38, "O167": -1.41, "O186": -1.41, "O185": -1.4, "O150": -1.47}, "their_changes_from_the_clean_stack": {"O365": 0.0, "O165": 0.0, "O167": 0.01, "O186": 0.0, "O185": 0.0, "O150": 0.0}, "spin_on_the_near_atoms_muB": 0.0, "shift_of_the_oxide's_bands_eV_by_distance_from_that_interface": {"4 Å": 0.07, "7 Å": 0.08, "9 Å": 0.06, "12 Å": 0.05, "15 Å": 0.03}}, "r²SCAN": {"oxide_edges_nearest_the_defect_in_the_clean_stack_eV": {"valence": -4.27, "conduction": 0.18}, "those_edges_as_the_layer_of_defects_shifts_them_eV": {"valence": -4.2, "conduction": 0.25}, "peaks_that_it_adds_in_that_gap": "none found", "bader_electrons_gained_by_the_electrode": -0.37, "bader_charges": {"Y375": 2.16, "O365": -1.39, "O165": -1.36, "O167": -1.39, "O186": -1.4, "O185": -1.39, "O150": -1.45}, "their_changes_from_the_clean_stack": {"O365": 0.0, "O165": 0.0, "O167": 0.01, "O186": 0.0, "O185": 0.0, "O150": 0.0}, "spin_on_the_near_atoms_muB": 0.0, "shift_of_the_oxide's_bands_eV_by_distance_from_that_interface": {"4 Å": 0.07, "7 Å": 0.08, "9 Å": 0.06, "12 Å": 0.05, "15 Å": 0.03}}, "PBEsol": {"oxide_edges_nearest_the_defect_in_the_clean_stack_eV": {"valence": -3.75, "conduction": 0.13}, "those_edges_as_the_layer_of_defects_shifts_them_eV": {"valence": -3.7, "conduction": 0.18}, "peaks_that_it_adds_in_that_gap": "none found", "bader_electrons_gained_by_the_electrode": -0.34, "bader_charges": {"Y375": 2.07, "O365": -1.33, "O165": -1.31, "O167": -1.34, "O186": -1.34, "O185": -1.33, "O150": -1.39}, "their_changes_from_the_clean_stack": {"O365": 0.0, "O165": 0.0, "O167": 0.0, "O186": 0.0, "O185": 0.0, "O150": 0.0}, "spin_on_the_near_atoms_muB": 0.0, "shift_of_the_oxide's_bands_eV_by_distance_from_that_interface": {"4 Å": 0.05, "7 Å": 0.06, "9 Å": 0.04, "12 Å": 0.03, "15 Å": 0.02}}}, "run_times": ["search of the defect's forms with the learned potential PET-MAD (374 atoms): 471 s on 16 vCPUs (AMD EPYC).", "relaxation with r²SCAN, 5 runs (374 atoms): 123 to 688 s each on 32 vCPUs (AMD EPYC, AMD EPYC 9755, Intel Xeon).", "single point with r²SCAN, 3 runs (374 atoms): 703 to 1,687 s each on 32 vCPUs (AMD EPYC, AMD EPYC 9755).", "relaxations with a learned potential, and not DFT (374 atoms): 13 s on one shared H100.", "single point with r²SCAN (374 atoms): 31 s on one H100.", "single point with HSE06, 2 runs (374 atoms): 148 to 2,319 s each on one H200.", "single point with HSE06 (374 atoms): 146 s on one H100.", "single point with LAK (374 atoms): 1,137 s on 32 vCPUs (AMD EPYC).", "single point with LAK (374 atoms): 53 s on one H100.", "single point with PBEsol (374 atoms): 508 s on 32 vCPUs (AMD EPYC).", "single point with PBEsol (374 atoms): 45 s on one H100."]}